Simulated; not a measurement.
{"formula": "NbVO5", "space_group": "Pnma", "property": "core-level binding energy in X-ray photoemission", "of": {"line": "V 2p3/2"}, "method": {"name": "HSE06 without the valence electrons' spin–orbit coupling, with a core electron taken out of one atom in a supercell of 56 atoms, and the valence electrons relaxed (ΔSCF)", "program": "dft", "known_error": "In our tests without moments, this calculation in HSE06 put 15 measured lines of elements past Ti too low by 0.4 to 2.8 eV, so only differences between one element's crystals should be set against measurements."}, "notes": ["The hole leaves the supercell charged. The DFT code adds 0.42 eV for its periodic images, with the electrons' permittivity of 4.7 to 4.9 that it gives in r²SCAN.", "Counted from the valence band's top, an energy tells as much of that top as of the atom's charge, and a spectrum that is counted from the Fermi level would lie higher.", "The energies are the calculation's own, with no measured line to set their scale. In the supercell, the DFT code's search for a lower state of the electrons was off. Satellites, vibrations and surfaces are left out.", "The remaining notes are on the crystal's structure and ground state.", "In our tests on thirteen oxides of pentavalent V, the gap in r²SCAN was from 13% narrower than the measured one to 30% wider, and more often wider."], "values": {"binding_energy_from_the_valence_band_top_eV": 514.17, "counted_from": "the valence band's top"}, "structure": {"cell": {"a": 11.901, "b": 5.557, "c": 6.983}, "sites": [["Nb", "4c", 0.0588, 0.25, 0.1564], ["V", "4c", 0.346, 0.25, 0.9704], ["O", "4a", 0, 0, 0], ["O", "4c", 0.2045, 0.25, 0.0285], ["O", "4c", 0.4235, 0.25, 0.1773], ["O", "8d", 0.1237, 0.5012, 0.3425]], "relaxed_in": "r²SCAN", "starting_structure": "a calculated one from the Materials Cloud three-dimensional crystals database, as copied in the data set Massive Atomic Diversity"}, "ground_state": {"method": "r²SCAN", "program": "dft", "energy_above_hull_meV_per_atom": 0, "magnetic_order": "none"}, "notes_on_the_results": {"notes": ["The same calculation in plain r²SCAN gives 517.18 eV. Part of that difference is the core's own, and alike in all of the element's crystals."]}, "run_times": {"this_property": ["HSE06 single point (28 atoms, 8 k-points): 21 s on 16 vCPUs (AMD EPYC).", "r²SCAN DFPT permittivity and Born charges with their ground state (28 atoms, 48 k-points, further k-points of its own for the field's response): 26 s on 16 vCPUs (AMD EPYC).", "pydefect, image-charge correction: 1 s on 4 vCPUs (AMD EPYC).", "HSE06 ΔSCF core-level binding energy from a ground state and a spin-polarised core-hole run (56 atoms, 4 k-points): 24 min on 16 vCPUs (AMD EPYC).", "r²SCAN single point (28 atoms, 8 k-points): 9 s on 4 vCPUs (AMD EPYC).", "r²SCAN ΔSCF core-level binding energy from a ground state and a spin-polarised core-hole run (56 atoms, 4 k-points): 43 s on 16 vCPUs (AMD EPYC).", "Together these used 6.9 vCPU-hours."]}}